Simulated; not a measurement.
{"formula": "C10H9Mo2N3O8", "space_group": "P-1", "property": "band gap under pressure", "method": {"name": "r²SCAN+rVV10, from cells of slightly less and more volume with the shape and atoms relaxed, at 0 K", "program": "dft", "known_error": "In our tests of r²SCAN on nine mostly stiff crystals without moments, the gap's dE/d ln V was on average 1.0 eV from the measured one and its dE/dP 7 meV per GPa, though a soft crystal's error per GPa can be many times that."}, "notes": ["Its molecules, chains or layers are only weakly bound to one another, so the modulus, and any slope per GPa, is rough.", "The remaining notes are on the crystal's structure and ground state.", "The gap in r²SCAN+rVV10 is typically 20 to 30% too narrow, by our tests."], "caution": "Some of these results are doubtful; see the notes after them.", "values": {"gap_slope_with_pressure_meV_per_GPa": -159, "gap_slope_with_log_volume_eV": 3.06, "least_direct_gap_slope_with_log_volume_eV": null, "hydrostatic_bulk_modulus_GPa": 19.3}, "structure": {"cell": {"a": 7.308, "b": 8.404, "c": 11.225, "alpha": 99.03, "beta": 93.69, "gamma": 98.53}, "sites": [["Mo", "2i", 0.0909, 0.3803, 0.3876], ["Mo", "2i", 0.4002, 0.5665, 0.6283], ["C", "2i", 0.124, 0.2748, 0.8324], ["C", "2i", 0.1396, 0.3065, 0.9567], ["C", "2i", 0.1595, 0.1239, 0.7751], ["C", "2i", 0.2114, 1.0108, 0.8427], ["C", "2i", 0.2247, 0.0475, 0.9687], ["C", "2i", 0.2714, 0.9408, 0.051], ["C", "2i", 0.3004, 0.7524, 0.412], ["C", "2i", 0.3195, 0.783, 0.0279], ["C", "2i", 0.3516, 0.7442, 0.1412], ["C", "2i", 0.3571, 0.9013, 0.3538], ["O", "2i", 0.0305, 0.199, 0.4352], ["O", "2i", 0.0717, 0.3313, 0.2331], ["O", "2i", 0.1321, 0.5246, 0.5824], ["O", "2i", 0.1817, 0.6388, 0.3551], ["O", "2i", 0.3561, 0.4121, 0.4326], ["O", "2i", 0.3785, 0.7586, 0.5165], ["O", "2i", 0.4091, 0.3873, 0.68], ["O", "2i", 0.424, 0.7079, 0.7564], ["N", "2i", 0.1883, 0.1944, 0.0202], ["N", "2i", 0.2724, 0.9935, 0.1701], ["N", "2i", 0.3212, 0.873, 0.2229], ["H", "2i", 0.081, 0.3631, 0.7808], ["H", "2i", 0.114, 0.4181, 1.0108], ["H", "2i", 0.1451, 0.095, 0.677], ["H", "2i", 0.1875, 0.2188, 0.1128], ["H", "2i", 0.2415, 0.8942, 0.7999], ["H", "2i", 0.2799, 0.9976, 0.3895], ["H", "2i", 0.333, 0.7115, 0.9412], ["H", "2i", 0.396, 0.6392, 0.171], ["H", "2i", 0.5044, 0.9468, 0.3792]], "relaxed_in": "r²SCAN+rVV10", "starting_structure": "a measured one from the Crystallography Open Database"}, "ground_state": {"method": "r²SCAN+rVV10", "program": "dft", "energy_above_hull_meV_per_atom": 199, "band_gap_eV": 2.76, "magnetic_order": "none"}, "notes_on_the_results": {"notes": ["With 2% less and more volume (steps of 0.02 in ln V), and the shape and atoms relaxed, the pressure changes by +0.42 and −0.35 GPa, which is a bulk modulus of 19.3 GPa. Each 1% of volume changes a by 0.11%, b by 0.67% and c by 0.13%, and the angles too.", "The r²SCAN+rVV10 gap changes by −60 meV when squeezed and by +63 meV when stretched, so dE/d ln V is 3.06 eV and dE/dP is −158.6 meV per GPa.", "The least direct gap changes by −69 meV when squeezed and by +42 meV when stretched. Those make no single slope. The squeezed side alone gives a dE/d ln V of 3.44 eV and the stretched side 2.09, and neither counts as a result.", "The remaining notes are on the crystal's structure and ground state.", "The crystal's relaxation moved far from the starting structure."]}, "run_times": {"this_property": ["r²SCAN+rVV10 relaxation in a fixed cell, 11 runs (64 atoms, 72 k-points): from 64 s (6 steps) to 8.7 min (11 steps) on 16 vCPUs, summing to 30 min.", "r²SCAN+rVV10 single point with band energies, 3 runs (64 atoms, 18 k-points, bands at 51 k-points): 27 to 44 s each on 16 vCPUs, summing to 1.8 min.", "Together these used 8.5 vCPU-hours."]}}